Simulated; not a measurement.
{"formula": "C10H8N2O4", "space_group": "P2_1", "property": "electric field gradients and quadrupole couplings", "method": {"name": "r²SCAN+rVV10", "program": "dft", "known_error": "In our tests on 74 crystals, 83 quadrupole couplings of various elements lay typically 10% from the measured ones, and within 25% four times in five, though small ones can be far off."}, "notes": ["The gradients are for atoms at rest. Vzz is the tensor's principal value of largest size. A coupling is the size of eQVzz/h, for the isotope's tabulated quadrupole moment Q (Stone, IAEA, INDC(NDS)-0833, 2021). A site's number counts its element's sites in the structure's order.", "Our tests had no ²H, and no ¹⁴N in a molecule. Where water or a CH₃, NH₃ or NH₄ group turns, a measured coupling is an average, and can be far smaller.", "The remaining notes are on the crystal's structure and ground state.", "In a crystal of molecules, the gap in r²SCAN+rVV10 was typically 35 to 45% narrower than by G₀W₀ in our tests."], "caution": "Some of these results are doubtful; see the notes after them.", "values": {"sites": {"C1": {"Vzz_1e21_V_per_m2": 3.16, "asymmetry": 0.06}, "C2": {"Vzz_1e21_V_per_m2": 3.58, "asymmetry": 0.25}, "C3": {"Vzz_1e21_V_per_m2": 3.87, "asymmetry": 0.84}, "C4": {"Vzz_1e21_V_per_m2": 1.01, "asymmetry": 0.76}, "C5": {"Vzz_1e21_V_per_m2": 3.29, "asymmetry": 0.29}, "C6": {"Vzz_1e21_V_per_m2": -2.84, "asymmetry": 0.23}, "C7": {"Vzz_1e21_V_per_m2": 1.15, "asymmetry": 0.82}, "C8": {"Vzz_1e21_V_per_m2": -2.99, "asymmetry": 0.72}, "C9": {"Vzz_1e21_V_per_m2": 3.89, "asymmetry": 0.87}, "C10": {"Vzz_1e21_V_per_m2": 2.88, "asymmetry": 0.2}, "H1": {"Vzz_1e21_V_per_m2": 2.66, "asymmetry": 0.03, "isotope": "2H", "quadrupole_coupling_size_MHz": 0.184, "highest_NQR_line_MHz": 0.139}, "H2": {"Vzz_1e21_V_per_m2": 2.8, "asymmetry": 0.05, "isotope": "2H", "quadrupole_coupling_size_MHz": 0.194, "highest_NQR_line_MHz": 0.148}, "H3": {"Vzz_1e21_V_per_m2": 2.89, "asymmetry": 0.05, "isotope": "2H", "quadrupole_coupling_size_MHz": 0.2, "highest_NQR_line_MHz": 0.152}, "H4": {"Vzz_1e21_V_per_m2": 2.78, "asymmetry": 0.03, "isotope": "2H", "quadrupole_coupling_size_MHz": 0.192, "highest_NQR_line_MHz": 0.146}, "H5": {"Vzz_1e21_V_per_m2": 2.8, "asymmetry": 0.04, "isotope": "2H", "quadrupole_coupling_size_MHz": 0.194, "highest_NQR_line_MHz": 0.147}, "H6": {"Vzz_1e21_V_per_m2": 2.81, "asymmetry": 0.06, "isotope": "2H", "quadrupole_coupling_size_MHz": 0.195, "highest_NQR_line_MHz": 0.149}, "H7": {"Vzz_1e21_V_per_m2": 2.87, "asymmetry": 0.05, "isotope": "2H", "quadrupole_coupling_size_MHz": 0.199, "highest_NQR_line_MHz": 0.152}, "H8": {"Vzz_1e21_V_per_m2": 2.75, "asymmetry": 0.03, "isotope": "2H", "quadrupole_coupling_size_MHz": 0.19, "highest_NQR_line_MHz": 0.144}, "O1": {"Vzz_1e21_V_per_m2": -15.1, "asymmetry": 0.01, "isotope": "17O", "quadrupole_coupling_size_MHz": 9.36, "highest_NQR_line_MHz": 2.81}, "O2": {"Vzz_1e21_V_per_m2": -22.1, "asymmetry": 0.65, "isotope": "17O", "quadrupole_coupling_size_MHz": 13.7, "highest_NQR_line_MHz": 3.83}, "O3": {"Vzz_1e21_V_per_m2": -21.9, "asymmetry": 0.69, "isotope": "17O", "quadrupole_coupling_size_MHz": 13.5, "highest_NQR_line_MHz": 3.77}, "O4": {"Vzz_1e21_V_per_m2": -15.1, "asymmetry": 0.04, "isotope": "17O", "quadrupole_coupling_size_MHz": 9.35, "highest_NQR_line_MHz": 2.81}, "N1": {"Vzz_1e21_V_per_m2": -6.32, "asymmetry": 0.33, "Vzz_axis": "at 86° to its shortest bond (to C)", "isotope": "14N", "quadrupole_coupling_size_MHz": 3.12, "highest_NQR_line_MHz": 2.6}, "N2": {"Vzz_1e21_V_per_m2": -2.48, "asymmetry": 0.04, "Vzz_axis": "at 61° to its shortest bond (to O)", "isotope": "14N", "quadrupole_coupling_size_MHz": 1.23, "highest_NQR_line_MHz": 0.933}}}, "structure": {"cell": {"a": 6.591, "b": 6.891, "c": 10.308, "beta": 108.18}, "sites": [["C", "2a", 0.0131, 0, 0.4783], ["C", "2a", 0.0204, 0.9591, 0.3479], ["C", "2a", 0.0783, 0.7476, 0.0997], ["C", "2a", 0.1566, 0.7277, 0.978], ["C", "2a", 0.1944, 0.9854, 0.5911], ["C", "2a", 0.212, 0.9007, 0.3295], ["C", "2a", 0.3678, 0.8367, 0.0156], ["C", "2a", 0.3824, 0.9255, 0.5692], ["C", "2a", 0.3932, 0.9266, 0.1522], ["C", "2a", 0.3953, 0.8813, 0.4407], ["H", "2a", 0.036, 0.7877, 0.8885], ["H", "2a", 0.1223, 0.4751, 0.7385], ["H", "2a", 0.1361, 0.5461, 0.5084], ["H", "2a", 0.1737, 0.5734, 0.9604], ["H", "2a", 0.1904, 0.0204, 0.6927], ["H", "2a", 0.3717, 0.9496, 0.9429], ["H", "2a", 0.4544, 0.3364, 0.5711], ["H", "2a", 0.5056, 0.7431, 0.0259], ["O", "2a", 0.0821, 0.1792, 0.885], ["O", "2a", 0.261, 0.3483, 0.3349], ["O", "2a", 0.4266, 0.4745, 0.2044], ["O", "2a", 0.4673, 0.5353, 0.7832], ["N", "2a", 0.2242, 0.8629, 0.1972], ["N", "2a", 0.4218, 0.4142, 0.3154]], "relaxed_in": "r²SCAN+rVV10", "starting_structure": "a measured one from the Crystallography Open Database"}, "ground_state": {"method": "r²SCAN+rVV10", "program": "dft", "energy_above_hull_meV_per_atom": 338, "magnetic_order": "none"}, "notes_on_the_results": {"notes": ["By Löwdin's projections, N1's p orbital along the axis of Vzz holds 1.53 electrons, and the two across it 1.20 each on average; N2's p orbital along the axis of Vzz holds 1.13 electrons, and the two across it 1.06 each on average. These counts move charge from anions to cations, so they compare only between sites with like neighbours, and to about 0.03 electron. In our tests such counts followed large changes of a gradient, but not always those of about 10%.", "Where the asymmetry is near 1, Vzz's sign and axis say little."]}, "run_times": {"this_property": ["r²SCAN+rVV10 single point with electric field gradients (48 atoms, 90 k-points): 18 s on 16 vCPUs (AMD EPYC).", "r²SCAN+rVV10 single point (48 atoms, 90 k-points): 27 s on 16 vCPUs (AMD EPYC).", "Together these used 12 vCPU-minutes."]}}